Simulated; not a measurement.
{"formula": "LaGaAl2", "space_group": "Cmcm", "property": "relaxed structure and formation energy", "method": {"name": "r²SCAN", "program": "dft", "known_error": "On alloys and other crystals with few anions or none in our tests, it missed measured formation enthalpies by 0.05 eV per atom and volumes by 1.5% on average. Its competing phases and elements may have used any of our builds. Put on one zero, their energies agreed within 0.13 meV per atom in nine of ten, but about one magnetic run in fifty ended in another state."}, "notes": ["A learned potential took the relaxation's first steps, and DFT finished it. No distortion of lower symmetry was looked for, except any that an order of spins or orbitals brings, so the crystal may be unstable against one.", "The hull is built from a list of measured and predicted phases of these elements, in the same method. Most of those were relaxed by a learned potential and then loosely by DFT, which in a few left the potential's cell as it was.", "The states at the Fermi level are averaged over about 0.1 eV.", "The formation energy is relative to double hcp La, α-Ga and fcc Al."], "structure": {"cell": {"a": 6.685, "b": 11.667, "c": 4.537}, "sites": [["La", "4c", 0, 0.1684, 0.25], ["Ga", "4c", 0, 0.6386, 0.25], ["Al", "8g", 0.2038, 0.4346, 0.25]], "relaxed_in": "r²SCAN", "before_relaxation": {"source": "a calculated one from the Open Quantum Materials Database", "space_group": "Cmcm", "cell": {"a": 6.644, "b": 11.656, "c": 4.555}, "sites": [["La", "4c", 0, 0.1692, 0.25], ["Ga", "4c", 0, 0.6408, 0.25], ["Al", "8g", 0.2085, 0.4338, 0.25]]}}, "values": {"formation_energy_eV_per_atom": -0.543, "energy_above_hull_meV_per_atom": 31, "cohesive_energy_eV_per_atom": 4.03, "band_gap_eV": 0.0, "states_at_fermi_level_per_eV_per_atom": 0.3, "unenhanced_sommerfeld_coefficient_mJ_per_K2_per_mol_of_atoms": 0.7, "density_g_per_cm3": 4.93, "volume_Å3_per_atom": 22.11, "magnetic_order": "none", "dimensions_of_bonding": 3, "is_polar": false, "nearest_neighbours_Å": {"Al–Al": 2.73, "Ga–Al": 2.74, "La–Ga": 3.2}, "neighbours": {"La": "4 Ga (2 at 3.20 and 2 at 3.36 Å) and 8 Al (4 at 3.24, 2 at 3.37 and 2 at 3.39 Å) [distorted anticuboctahedron]", "Ga": "6 Al (2 at 2.74 and 4 at 2.78 Å) and 4 La (2 at 3.20 and 2 at 3.36 Å)", "Al": "3 Al at 2.73 Å, 3 Ga (1 at 2.74 and 2 at 2.78 Å) and 4 La (2 at 3.24, 1 at 3.37 and 1 at 3.39 Å)"}, "shortest_distances_of_other_pairs_Å": {"Ga–Ga": 3.95}, "lowest_mixture_of_other_formulas": [{"formula": "LaAl3", "space_group": "P6_3/mmc", "share_of_atoms": 0.5, "formation_energy_eV_per_atom": -0.481, "structure_is_from": "the Materials Project"}, {"formula": "LaGa2Al", "space_group": "C2/m", "share_of_atoms": 0.5, "formation_energy_eV_per_atom": -0.667, "structure_is_by_analogy": true}], "energy_above_that_mixture_meV_per_atom": 31}, "notes_on_the_results": {"notes": ["Another structure of this formula, one from OQMD in space group Amm2, lies 2 meV per atom below the crystal, which counts as a tie, and has nearly the same volume.", "No moments survive from a start with parallel spins.", "Its electrons could fill whole bands, but these overlap the next by at least 1.13 eV."]}, "run_times": {"relaxation_and_ground_state": ["The learned potential PET-MAD, first guess at the structure, which DFT may not use (8 atoms): 19 s on 4 vCPUs (AMD EPYC).", "r²SCAN single point, 4 runs (8 atoms): from 10 s (48 k-points, spin-polarised) to 16 s (192 k-points, spin-polarised, light settings) on 4 vCPUs (Intel Xeon), summing to 50 s.", "r²SCAN relaxation, 2 runs (8 atoms): 8 s (252 k-points, 5 steps) and 14 s (480 k-points, 3 steps) on 16 vCPUs (Intel Xeon).", "r²SCAN single point with band energies (8 atoms, 240 k-points, bands at 219 k-points): 6 s on 16 vCPUs (Intel Xeon).", "Together these used 12 vCPU-minutes."]}}